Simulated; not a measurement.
{"formula": "Mg3Au3Ga2", "space_group": "C2/m", "property": "Mössbauer parameters", "of": {"nucleus": "197Au"}, "method": {"name": "r²SCAN", "program": "dft", "known_error": "Those of linear gold(I) were 11 to 38% too small, and those of square-planar gold(III) up to 1.9 mm/s off, most of all where the measured one is near zero."}, "notes": ["Spin–orbit coupling is left out, which can move the gradients at and beside Au. In our tests it moved some heavy elements' by next to nothing, and Bi's in Bi₂Se₃ by over half.", "The line was fitted to shifts from −1.47 to +2.45 mm/s, so one outside that range may be further off."], "caution": "Some of these results are doubtful; see the notes after them.", "values": {"sites": {"Au1": {"isomer_shift_mm_per_s": null, "quadrupole_splitting_mm_per_s": -0.27, "Vzz_1e21_V_per_m2": -2.5, "asymmetry": 0.17, "Vzz_axis": "at 48° to its shortest bond (to Mg)"}, "Au2": {"isomer_shift_mm_per_s": null, "quadrupole_splitting_mm_per_s": -1.23, "Vzz_1e21_V_per_m2": -11.2, "asymmetry": 0.43, "Vzz_axis": "towards a neighbouring Ga"}}}, "structure": {"cell": {"a": 18.306, "b": 3.344, "c": 4.625, "beta": 94.34}, "sites": [["Mg", "2a", 0, 0, 0], ["Mg", "4i", 0.1196, 0, 0.5445], ["Au", "2d", 0, 0.5, 0.5], ["Au", "4i", 0.3692, 0, 0.9651], ["Ga", "4i", 0.2471, 0, 0.2545]], "relaxed_in": "r²SCAN", "starting_structure": "a calculated one from the Alexandria database"}, "ground_state": {"method": "r²SCAN", "program": "dft", "energy_above_hull_meV_per_atom": 82, "magnetic_order": "none"}, "notes_on_the_results": {"notes": ["The parameters are for atoms at rest. Velocities are for the γ ray of 77.3 keV. The splitting has the sign of eQVzz, for the ground level's tabulated quadrupole moment Q of +547 mb (Stone, IAEA, INDC(NDS)-0833, 2021). A site's number counts its element's sites in the structure's order.", "At Au1 the isomer shift comes out as +4.49 mm/s.", "At Au1, a coarser mesh of k-points changes the quadrupole splitting by 0.04 mm/s.", "At Au2 the isomer shift comes out as +3.83 mm/s.", "By Löwdin's projections in the DFT code, Au1's d orbitals hold 9.83 electrons, and dxy + dx²−y² − (dxz + dyz)/2 − dz² is 0.00, with z along the axis of Vzz; Au2's d orbitals hold 9.74 electrons, and dxy + dx²−y² − (dxz + dyz)/2 − dz² is +0.03, with z along the axis of Vzz. These counts move charge from anions to cations, so they compare only between sites with like neighbours, and to about 0.03 electron. A positive imbalance makes Vzz more positive, but uneven p orbitals, which aren't counted, often outweigh it.", "The isomer shift is against a source in Pt, from the density at the nucleus by a straight line that is fitted to the measured shifts of 12 sites. It misses those by nearly a fifth of their range, so the shift isn't given as a value."]}, "run_times": {"this_property": ["r²SCAN single point with electric field gradients (8 atoms, 2,880 k-points): 78 s on 16 vCPUs (Intel Xeon).", "r²SCAN single point with electric field gradients on a coarser k-mesh as a check (8 atoms, 1,440 k-points): 2.7 min on 4 vCPUs (Intel Xeon).", "r²SCAN single point (8 atoms, 630 k-points): 7 s on 16 vCPUs (AMD EPYC).", "Together these used 33 vCPU-minutes."]}}